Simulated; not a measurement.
{"formula": "In6S7", "space_group": "P2_1/m", "property": "point defect", "of": {"defect": "Se on S's site", "site": ["S", "2e", 0.2381, 0.25, 0.2286]}, "method": {"name": "r²SCAN supercell at one k-point, searched from several starting structures in PBEsol, corrected for its size, and set against HSE06's band edges", "program": "VASP 6.6.1, with our DFT code for the band edges and the permittivity, and pydefect 0.10.1 for the correction", "known_error": "This sort of defect wasn't checked systematically, but donors' levels deeper than 0.1 eV were 0.4 eV from measured ones on average, and anion vacancies' 0.6 eV; formation energies were 0.5 eV off for Schottky and Frenkel pairs, nearly all in halides, and a like calculation of neutral oxygen vacancies was 0.8 eV off."}, "notes": ["An electron that might trap itself beside it wasn't sought. Only the nearest neighbours are listed, so longer bonds may be left out."], "caution": "Some of these results are doubtful; see the notes after them.", "structure": {"cell": {"a": 9.168, "b": 3.906, "c": 17.39, "beta": 101.98}, "sites": [["In", "2e", 0.0239, 0.25, 0.1035], ["In", "2e", 0.0711, 0.25, 0.6238], ["In", "2e", 0.327, 0.25, 0.9689], ["In", "2e", 0.4719, 0.25, 0.7768], ["In", "2e", 0.6442, 0.25, 0.4531], ["In", "2e", 0.8172, 0.25, 0.6875], ["S", "2e", 0.1163, 0.25, 0.8485], ["S", "2e", 0.1671, 0.25, 0.4971], ["S", "2e", 0.2381, 0.25, 0.2286], ["S", "2e", 0.537, 0.25, 0.0894], ["S", "2e", 0.5583, 0.25, 0.5898], ["S", "2e", 0.7511, 0.25, 0.324], ["S", "2e", 0.8313, 0.25, 0.9675]], "relaxed_in": "r²SCAN", "starting_structure": "a measured one from the Crystallography Open Database"}, "values": {"host_band_gap_eV": 0.81, "stable_charges": [0], "further_charges_may_be_stable": true, "transition_levels": [], "formation_energy_with_fermi_level_at_valence_band_top_eV": {"0": 0.05}, "formation_energy_with_fermi_level_in_mid_gap_eV": 0.05, "growth_for_these_energies": {"favours_the_defect": "most", "chemical_potentials_from_elements_at_0_K_eV": {"Se": -0.96, "S": -1.01}, "in_equilibrium_with": ["the phases into which the crystal would decompose, in its place", "solid In₂S₃ from the Materials Project", "solid InSe from the Materials Project"]}}, "ground_state": {"method": "r²SCAN", "program": "our DFT code", "energy_above_hull_meV_per_atom": 23, "magnetic_order": "none"}, "notes_on_the_results": {"notes": ["Charges from +2 to −2 were calculated, in a supercell of 78 atoms whose images lie 10.0 Å apart. There, at one mean-value k-point, away from Γ, VASP relaxed 17 defect structures with PBEsol, and then, with r²SCAN, the best at each charge that the defect held. A relaxation stops, often at its first step in the second functional, once it is predicted to gain under 4 meV more in the first or 8 meV in the second, and that gain is counted. One that runs out of steps may have up to 50 meV left. The size correction (after Kumagai and Oba) uses a static permittivity of 20 to 69 by axis, from our DFT code's perturbation theory with r²SCAN. That functional gives this crystal a direct gap of only 0.46 eV, so the permittivity is a rough one, from a coarse k-mesh that avoids the points of high symmetry. Of three sites it is on the one that is lowest at a charge of 0, by 0.04 and 0.09 eV in PBEsol. Its other charges were started only there, and on another site its levels may differ. Of the seven sites that S has, only three were calculated.", "Aligned by the mean electrostatic potential, HSE06's valence-band top lies 0.22 eV below r²SCAN's, and its conduction-band bottom 0.12 eV above r²SCAN's, whose gap is 0.46 eV with the supercell's settings. Unless it is said below, a deep level stays put while those edges move, so its depth changes by that edge's shift.", "At a charge of 0, it has 3 In at 2.67 Å, where S had 3 In at 2.55 to 2.61 Å. At a charge of +2, it has 3 In at 2.64 to 2.67 Å, where S had 3 In at 2.55 to 2.61 Å, and one In atom has moved 1.2 Å away from the defect's site.", "These energies put the crystal 23 meV per atom above its competing phases of other formulas, which is within the functional's error, so it is taken as level with them, which narrows the chemical potentials' range or fixes them.", "The following capture's numbers are only for information, and aren't settled, since the energy of one of its two charges isn't. At a charge of +2 the defect can capture an electron from the conduction-band bottom, which frees 0.48 eV. The atoms then move, by 5.9 amu^½ Å in mass-weighted distance, and give 0.52 eV to phonons, which is more than that, so it gives off no light. Of that relaxation, 0.08 eV is the correction for the cell's size, mostly for the ions' polarisation beyond it. The motion and its forces are only those within the cell. By the forces that set off that motion, the phonons' mean energy is 20 meV, and so the Huang–Rhys factor is 26. The two states' parabolas cross 0.00 eV up, which is the classical barrier to capture without light. Any error in HSE06's gap passes into these energies. This capture is at the level (+2/+1), 0.32 eV above the valence-band top and 0.48 eV below the conduction-band bottom. That isn't among the levels above, since the state at a charge of +1 misses being stable by 0.19 eV where it comes nearest. In that state, with one unpaired electron and 35% of the atoms' spin on one In, it has 3 In at 2.65 to 2.69 Å, where S had 3 In at 2.55 to 2.61 Å, and one In atom has moved 0.8 Å away from the defect's site.", "At a charge of +2, but for the move of the valence-band top to HSE06's, holes are bound hardly more deeply than in the perfect crystal, if at all, and may lie on the host. So that charge isn't counted. Whether a charge more positive than 0 is stable isn't known, since that turns on an energy that this method can't give.", "These numbers aren't settled, and are only for information. With the Fermi level at the valence-band top, the formation energy came out at −0.23 eV at a charge of +2 and 0.10 eV at +1. Counted from the valence-band top, the runs put the level (+2/0) at 0.14 eV.", "The remaining notes are on the crystal's structure and ground state.", "In r²SCAN, a gap as narrow as this crystal's is often half the real one, or less."]}, "run_times": {"this_property": ["Our DFT code, r²SCAN single point (26 atoms, 16 k-points): 12 s on 4 vCPUs (AMD EPYC).", "Our DFT code, r²SCAN single point (26 atoms, 72 k-points): 11 s on 16 vCPUs (AMD EPYC).", "Our DFT code, HSE06 single point with band energies (26 atoms, 30 k-points, bands at 2 k-points): 4.8 min on 32 vCPUs (AMD EPYC).", "Our DFT code, r²SCAN single point with band energies (26 atoms, 42 k-points, bands at 4 k-points): 11 s on 16 vCPUs (AMD EPYC).", "Our DFT code, r²SCAN DFPT permittivity and Born charges with their ground state (26 atoms, 18 k-points): 5.8 min on 16 vCPUs (AMD EPYC).", "Our DFT code, r²SCAN DFPT Γ-point phonons with their ground state (26 atoms, 18 k-points): 45 min on 16 vCPUs (AMD EPYC).", "pydefect, finite-size charge corrections, 19 runs: 2 to 6 s each on 4 vCPUs, summing to 57 s.", "Its runs, timed or not, include those on the perfect crystal, and any on an element, but not those behind its hull of competing phases."]}}